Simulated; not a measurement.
{"formula": "TiRhPdGe", "space_group": "I-4m2", "property": "magnetic ground state among collinear orders", "method": {"name": "r²SCAN", "program": "dft", "known_error": "On metals with no moment on V to Ni or in an f shell in our tests, it told rightly whether a magnet has a net moment or is an antiferromagnet in 4 of 7, gave moments to 7 of 18 that have no magnetic order, and made weak magnets' moments several times too large. Its competing phases and elements may have used any of our builds. Put on one zero, their energies agreed within 0.13 meV per atom in nine of ten, but about one magnetic run in fifty ended in another state."}, "notes": ["The moments are spins alone, and a site's is that within a sphere whose radius is about 0.4 of its atom's shortest bond."], "caution": "Some of these results are doubtful; see the notes after them.", "structure": {"cell": {"a": 3.902, "c": 7.595}, "sites": [["Ti", "2a", 0, 0, 0], ["Rh", "2c", 0, 0.5, 0.25], ["Pd", "2d", 0, 0.5, 0.75], ["Ge", "2b", 0, 0, 0.5]], "relaxed_in": "r²SCAN", "starting_structure": "a calculated one from the Alexandria database"}, "values": {"magnetic_order": "antiferromagnetic", "kind_of_order_is_decided_in_this_method": false, "net_moment_μB_per_formula_unit": 0.0, "site_moments_μB": {"Ti": [0.17, -0.17]}, "list_of_orders": [{"order": "the ground state's order (spins opposed in half of the Ti–Ti pairs at 3.90 Å)", "energy_meV_per_magnetic_atom": -1.0}, {"order": "parallel spins (no moment on Ti)", "energy_meV_per_magnetic_atom": 0}, {"order": "no moments", "energy_meV_per_magnetic_atom": 0.1}]}, "ground_state": {"method": "r²SCAN", "program": "dft", "energy_above_hull_meV_per_atom": 78}, "notes_on_the_results": {"notes": ["By their coarse meshes of k-points, the list's energies can be several meV off.", "The magnetic order is undecided, since the lowest states are too close to rank with confidence. One of them has a net moment of 0.3 μB per formula unit, and the values are for another. Spins are opposed in half of the Ti–Ti pairs at 3.90 Å and in half at 4.69 Å. The spins form alternating (101) layers, 3.5 Å apart. Only some starts reach its moments, and DFT often gives such a metal moments that the real one lacks, so this one's may not be real.", "This is the lowest state found from five collinear starts. The list's distances and energies, per Ti, are from rougher runs with fewer k-points, on the structure relaxed from parallel spins. With the full k-points, and relaxed only where that promised a gain, this state lies 0.9 meV per Ti below parallel spins. Relaxing this order promised next to no gain, so its structure is the one to which the parallel start relaxed."]}}